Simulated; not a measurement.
{"formula": "HfV2", "space_group": "I4_1/amd", "property": "the elastic constants, and the bulk, shear and Young's moduli, in a hybrid", "method": {"name": "small strains in a hybrid, starting from the crystal as relaxed in B3LYP", "program": "dft", "run_in": "B3LYP", "as_run": ["There are no reliable elastic constants in B3LYP. A cell loses over half of its gap, as it does where the electrons end in another state."], "in_general": "The crystal is strained slightly along each independent direction, in the hybrid that relaxed it and its own magnetic order. Each cell's atoms are relaxed on a coarse k-mesh, and r²SCAN's change of stress on a fine one corrects for that, except in a magnetic or correlated insulator, or where a strain nearly closes r²SCAN's gap. The moduli are Hill's means at 0 K. The DFT code relaxes the crystal and each strained cell's atoms, and gives the stresses. Our own scripts combine them and fit the constants."}, "caution": "Some of these results are doubtful; see the notes after them.", "structure": {"origin_choice": 2, "cell": {"a": 5.639, "c": 6.641}, "sites": [["Hf", "4a", 0, 0.75, 0.125], ["V", "8d", 0, 0, 0.5]], "relaxed_in": "B3LYP", "starting_structure": "a measured one from the Crystallography Open Database"}, "values": {"bulk_modulus_in_GPa": null, "shear_modulus_in_GPa": null, "Young's_modulus_in_GPa": null}, "notes_on_the_results": {"notes": ["There are no reliable elastic constants in B3LYP. A cell loses over half of its gap, as it does where the electrons end in another state.", "A linear fit to the stresses all the same gives, in GPa, C₁₁ = 185, C₁₂ = 57.0, C₁₃ = 87.2, C₃₃ = 205, C₄₄ = 36.6, C₆₆ = 65.5 (atoms relaxed under strains of about 1%, x along a and y in the plane of a and b). Hill's mean of those gives a bulk modulus of 114 GPa and a shear modulus of 49.0 GPa. These numbers may be far off, and don't count as results."]}, "run_times": {"this_calculation": ["B3LYP relaxation in a fixed cell for the elastic constants, 5 runs (12 atoms, 64 k-points, spin-polarised): from 20 min (4 steps) to 1.7 h (6 steps) on 16 vCPUs, summing to 5.2 h."]}}